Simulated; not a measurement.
{"formula": "Hf3Cu2Al4", "space_group": "C2/m", "property": "plasma frequency and Fermi velocity", "method": {"name": "r²SCAN", "program": "The DFT code and BoltzTraP2 26.3.1", "known_error": "In our tests on 28 metals, its plasma frequencies missed the measured ones by 13% in the median and were mostly too high, most of all in the magnets Fe and FeSn, at 1.7 and 2.6 times the measured."}, "notes": ["BoltzTraP2 interpolated the bands from 988 irreducible k-points. The sums over the Fermi surface are at 300 K, without spin–orbit coupling. The plasma frequency is Drude's, unscreened. All electrons are taken to have one mean free path λ, which isn't calculated. Correlations that make electrons heavier are left out."], "structure": {"cell": {"a": 9.688, "b": 4.307, "c": 8.064, "beta": 117.06}, "sites": [["Hf", "2a", 0, 0, 0], ["Hf", "4i", 0.3405, 0, 0.328], ["Cu", "4i", 0.3796, 0, 0.7113], ["Al", "4i", 0.069, 0, 0.394], ["Al", "4i", 0.282, 0, 0.9387]], "relaxed_in": "r²SCAN", "starting_structure": "a calculated one from the Alexandria database"}, "values": {"plasma_frequency_eV": 3.79, "rms_fermi_velocity_1e5_m_per_s": 4.69, "resistivity_times_mean_free_path_1e-16_ohm_m2": 17.4, "lowest_plasma_frequency_eV": 2.91, "highest_plasma_frequency_eV": 4.99, "resistivity_times_mean_free_path_along_best_axis_1e-16_ohm_m2": 11.7, "resistivity_times_mean_free_path_along_worst_axis_1e-16_ohm_m2": 23.7}, "ground_state": {"method": "r²SCAN", "program": "dft", "energy_above_hull_meV_per_atom": 57, "magnetic_order": "none"}, "notes_on_the_results": {"notes": ["The plasma frequency is 4.99 eV along [101], 3.10 at 11° from [10−1] and 2.91 along b, with a root mean square of 3.79. On their own k-mesh, these sums have 0.42 states per eV and atom at the Fermi level.", "The resistivity times λ is 11.7 × 10⁻¹⁶ Ω m² along [101], 22.0 at 11° from [10−1] and 23.7 along b, with a harmonic mean of 17.4."]}, "run_times": {"this_property": ["r²SCAN single point with band energies, 5 runs (9 atoms, 288 k-points): from 8 s (bands at 134 k-points) to 29 s (bands at 988 k-points) on 16 vCPUs (AMD EPYC), summing to 86 s.", "BoltzTraP2, band interpolation and Boltzmann transport, 3 runs (9 atoms, 5 bands): from 3 s (134 irreducible k-points) to 5 s (988 irreducible k-points) on 4 vCPUs (Intel Xeon), summing to 13 s.", "Together these used 24 vCPU-minutes."]}}